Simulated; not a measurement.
{"formula": "Ag2MnS3", "space_group": "Cc", "property": "magnetic ground state among collinear orders", "method": {"name": "r²SCAN", "program": "our DFT code", "known_error": "On metals of V to Ni other than oxides and halides in our tests, it told rightly whether a magnet has a net moment or is an antiferromagnet in 82 of 96, made strong magnets' net moments 14% too large on average, and gave moments to 13 of 22 that have no magnetic order. Its competing phases and elements may have used any of our builds. Put on one zero, their energies agreed within 0.13 meV per atom in nine of ten, but about one magnetic run in fifty ended in another state."}, "notes": ["The moments are spins alone, and a site's is that within a sphere whose radius is about 0.4 of its atom's shortest bond.", "A label such as Ag1 counts that element's sites, in the structure's order.", "The polarisation is averaged over about 0.1 eV.", "Without a U, r²SCAN can turn an insulating sulfide or selenide with moments into a metal, as r²SCAN did GaV₄S₈ in our tests, though most such metals had no gap in HSE06 either.", "r²SCAN can give a metal moments that are too large, or that the real one lacks, and can choose the wrong order."], "caution": "Some of these results are doubtful; see the notes after them.", "structure": {"cell": {"a": 6.693, "b": 11.978, "c": 6.797, "beta": 107.64}, "sites": [["Ag", "4a", 0, 0.0889, 0], ["Ag", "4a", 0.0183, 0.2523, 0.507], ["Mn", "4a", 0.4988, 0.0804, 0.4933], ["S", "4a", 0.1098, 0.4293, 0.3471], ["S", "4a", 0.1248, 0.2681, 0.8904], ["S", "4a", 0.153, 0.0816, 0.3835]], "relaxed_in": "r²SCAN", "starting_structure": "a calculated one from the Open Quantum Materials Database"}, "values": {"magnetic_order": "ferromagnetic", "kind_of_order_is_decided_in_this_method": true, "net_moment_μB_per_formula_unit": 3.0, "magnetisation_T": 0.27, "site_moments_μB": {"Ag1": -0.1, "Ag2": -0.1, "Mn": 3.29, "S1": -0.1, "S2": -0.15, "S3": -0.15}, "spin_polarisation_at_fermi_level_percent": 100, "whole_band_gap_of_the_insulating_spin_eV": 1.77, "list_of_orders": [{"order": "parallel spins", "energy_meV_per_magnetic_atom": 0}, {"order": "spins opposed in none of the Mn–Mn pairs at 3.91 Å and all at 5.69 Å", "energy_meV_per_magnetic_atom": 73}, {"order": "spins opposed in none of the Mn–Mn pairs at 3.91 Å and half at 5.69 Å", "energy_meV_per_magnetic_atom": 80}, {"order": "spins opposed in half of the Mn–Mn pairs at 3.91 Å and half at 5.69 Å", "energy_meV_per_magnetic_atom": 102}, {"order": "spins opposed in all of the Mn–Mn pairs at 3.91 Å and none at 5.69 Å", "energy_meV_per_magnetic_atom": 149}]}, "ground_state": {"method": "r²SCAN", "program": "our DFT code", "energy_above_hull_meV_per_atom": 99}, "repeats": [{"of": "relaxation and ground state", "report": ["VASP relaxed Ag₂MnS₃ again in r²SCAN, from our DFT code's structure but with its own starting spins, with VASP's own PAW files and energies of the elements. Our DFT code's values are in brackets.", "It has space group Cc, with a = 6.697 Å (6.693 Å), b = 11.958 Å (11.978 Å), c = 6.803 Å (6.797 Å), β = 107.54° (107.64°), and no atom shifted by more than 0.010 Å within the cell.", "Formation energy: −0.359 eV per atom (−0.356).", "Volume: 21.65 Å³ per atom (21.64).", "Gap: 0.00 eV (0.00).", "Net moment: 3.00 μB per formula unit (3.00).", "Largest site moment: 3.31 μB (3.29).", "Magnetism: ferromagnetic, with a net moment of 3.00 μB per formula unit (μ₀M = 0.269 T). The moments within atomic spheres, whose radii are about 0.4 of each atom's shortest bond and so grow with it, are Ag1 −0.11, Ag2 −0.10, Mn 3.32, S1 −0.10, S2 −0.15, S3 −0.16 μB.", "This is the lowest state found from ten collinear starts. On the structure relaxed from parallel spins, rougher runs with fewer k-points give the states these energies in meV per Mn, by the share of Mn–Mn pairs that are opposed: parallel, 0; none at 3.91 Å and all at 5.69 Å, +70; none at 3.91 Å and half at 5.69 Å, +75; half at 3.91 Å and half at 5.69 Å, +99; all at 3.91 Å and none at 5.69 Å, +146. With each relaxed and with the full k-points, the best other state lies 70 meV per Mn higher. The list leaves out further states, from +118 up."], "run_times": {"this_calculation": ["VASP, r²SCAN single point (12 atoms, 3×3×3 k-mesh, spin-polarised, light settings): 5.6 min on 4 vCPUs (AMD EPYC).", "VASP, r²SCAN single point, 14 runs (spin-polarised): from 7.0 min (12 atoms, 135 k-points, light settings) to 52 min (24 atoms, 90 k-points, light settings) on 16 vCPUs, summing to 5.1 h.", "VASP, r²SCAN single point (24 atoms, 108 k-points, spin-polarised): 37 min on 32 vCPUs (AMD EPYC).", "The learned potential PET-OMat, finite-difference Hessian to precondition DFT's relaxation, 3 runs: from 9 s (12 atoms) to 10 s (24 atoms) on 4 vCPUs, summing to 28 s.", "VASP, r²SCAN relaxation (12 atoms, 100 k-points, spin-polarised, 3 steps): 20 min on 16 vCPUs (AMD EPYC).", "VASP, r²SCAN relaxation, 2 runs (24 atoms, spin-polarised): 44 min (48 k-points, 4 steps) and 69 min (108 k-points, 3 steps) on 32 vCPUs (AMD EPYC).", "VASP, r²SCAN single point with band energies (12 atoms, 192 k-points, bands at 237 k-points, spin-polarised): 23 min on 32 vCPUs (AMD EPYC).", "Together these used 179 vCPU-hours."]}}], "notes_on_the_results": {"notes": ["By their coarse meshes of k-points, the list's energies can be several meV off.", "This is the lowest state found from ten collinear starts. The list's distances and energies, per Mn, are from rougher runs with fewer k-points, on the structure relaxed from parallel spins. With the two compared states relaxed and with the full k-points, the best other state lies 70 meV per Mn higher. The list leaves out further states, from +122 up.", "It is a half-metal, with its gap in the minority spin."]}}